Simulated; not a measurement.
{"formula": "LiTa3O8", "space_group": "C2/c", "property": "elastic stiffness", "method": {"name": "r²SCAN, from the stresses under strains of about 1% with the atoms relaxed, at 0 K", "program": "dft", "known_error": "In our tests of r²SCAN on semiconductors and insulators without moments, the bulk modulus was typically 6% from the measured one (167 crystals), and the shear modulus 4%, mostly too high (57)."}, "notes": ["The constants are the independent ones, in Voigt's notation, with x along a and y in the plane of a and b.", "The first three moduli are a polycrystal's, as Hill's means of Reuss's and Voigt's bounds, and they give the sound speeds and the Debye temperature. The hydrostatic bulk modulus is a single crystal's, in the limit of zero pressure. The minimum conductivity is Cahill's estimate of what vibrations alone would carry in the same solid fully disordered, at high temperature, and isn't the crystal's.", "An elastically stable crystal can still have unstable vibrations.", "The values leave out spin–orbit coupling.", "The remaining notes are on the crystal's structure and ground state.", "In a wide-gap oxide of Ti, V, Nb, Ta, Mo or W, the gap in r²SCAN is typically 0 to 15% below the measured edge of absorption, by our tests."], "caution": "The crystal's structure or ground state is in some doubt; see the notes after the results.", "structure": {"cell": {"a": 9.429, "b": 11.564, "c": 5.044, "beta": 90.94}, "sites": [["Li", "4e", 0, 0.1572, 0.25], ["Ta", "4e", 0, 0.6692, 0.25], ["Ta", "8f", 0.2406, 0.0868, 0.7463], ["O", "8f", 0.1167, 0.197, 0.6048], ["O", "8f", 0.1165, 0.3219, 0.0754], ["O", "8f", 0.1325, 0.4366, 0.5818], ["O", "8f", 0.1461, 0.0491, 0.064]], "relaxed_in": "r²SCAN", "starting_structure": "a calculated one from the Materials Project"}, "values": {"bulk_modulus_GPa": 120, "shear_modulus_GPa": 69.2, "young_modulus_GPa": 174, "poisson_ratio": 0.26, "elastically_stable": true, "elastic_constants_GPa": {"C11": 202, "C12": 81.8, "C13": 83.2, "C22": 195, "C23": 65.6, "C33": 229, "C44": 73.5, "C55": 77.9, "C66": 66.5, "C15": 9.7, "C25": 9.2, "C35": 10.6, "C46": 8.8}, "density_g_per_cm3": 8.19, "hydrostatic_bulk_modulus_GPa": 119, "bulk_modulus_bounds_GPa": [119, 121], "shear_modulus_bounds_GPa": [68.5, 69.9], "universal_anisotropy_index": 0.12, "bulk_over_shear_modulus": 1.73, "young_moduli_along_x_y_z_GPa": [152, 156, 188], "linear_compressibilities_along_x_y_z_per_TPa": [2.66, 3.21, 2.54], "longitudinal_sound_speed_km_per_s": 5.09, "transverse_sound_speed_km_per_s": 2.91, "mean_sound_speed_km_per_s": 3.23, "debye_temperature_K": 427, "minimum_lattice_thermal_conductivity_W_per_m_K": 1.2}, "ground_state": {"method": "r²SCAN", "program": "dft", "energy_above_hull_meV_per_atom": 0, "magnetic_order": "none"}, "notes_on_the_results": {"notes": ["The remaining notes are on the crystal's structure and ground state.", "Learned potentials relaxed some other structures of this formula and put them higher, and DFT didn't calculate them, so one may still be lower."]}, "run_times": {"this_property": ["r²SCAN relaxation in a fixed cell for the elastic constants, 9 runs (24 atoms, 72 k-points): from 30 s (8 steps) to 2.2 min (10 steps) on 16 vCPUs, summing to 13 min."]}}